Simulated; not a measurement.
{"formula": "Cs2TlMnCl6", "space_group": "Fm-3m", "property": "magnetic ordering temperature, exchange couplings and magnons", "method": {"name": "r²SCAN linear response, with a classical Monte Carlo", "program": "The DFT code and UppASD 6.0.2"}, "notes": ["These values belong to the calculated collinear order, which may well not be the real one, and another order would have others.", "The spins are turned slightly, with all the electrons free to relax, and the energy is mapped on E = −Σ J e·e over pairs of unit vectors, so a positive J favours parallel spins.", "The response leaves out the U with which the crystal was relaxed.", "The model leaves out anisotropy, which can hold a collinear order against a small gain.", "The Curie–Weiss temperature is much rougher than an ordering temperature, and can have the wrong sign where couplings compete.", "A coupling's neighbours are the number of such pairs that an atom of its first site has, on average.", "The values leave out spin–orbit coupling.", "The remaining notes are on the crystal's structure and ground state.", "r²SCAN+U+rVV10 can choose the wrong magnetic order, or give one to a crystal that really has none."], "caution": "Some of these results are doubtful; see the notes after them.", "values": {"neel_temperature_K": null, "mean_field_temperature_K": null, "curie_weiss_temperature_K": 146, "model_keeps_the_order": false, "magnon_bandwidth_meV": null, "mean_spins_with_what_they_induce_μB": {"Mn": 4.13}, "chief_couplings": [{"pair": "Mn–Mn", "distance_Å": 7.47, "neighbours": 4, "spins": "parallel", "J_meV": 3.62}, {"pair": "Mn–Mn", "distance_Å": 7.47, "neighbours": 8, "spins": "opposed", "J_meV": -0.74}, {"pair": "Mn–Mn", "distance_Å": 10.57, "neighbours": 2, "spins": "parallel", "J_meV": 3.75}, {"pair": "Mn–Mn", "distance_Å": 10.57, "neighbours": 4, "spins": "parallel", "J_meV": 1.62}, {"pair": "Mn–Mn", "distance_Å": 12.94, "neighbours": 8, "spins": "parallel", "J_meV": 1.01}, {"pair": "Mn–Mn", "distance_Å": 12.94, "neighbours": 16, "spins": "opposed", "J_meV": -0.66}, {"pair": "Mn–Mn", "distance_Å": 14.95, "neighbours": 4, "spins": "parallel", "J_meV": 0.33}, {"pair": "Mn–Mn", "distance_Å": 14.95, "neighbours": 8, "spins": "parallel", "J_meV": 0.22}, {"pair": "Mn–Mn", "distance_Å": 16.71, "neighbours": 8, "spins": "opposed", "J_meV": 2.08}, {"pair": "Mn–Mn", "distance_Å": 16.71, "neighbours": 16, "spins": "half opposed", "J_meV": 0.45}, {"pair": "Mn–Mn", "distance_Å": 21.14, "neighbours": 4, "spins": "parallel", "J_meV": -0.46}, {"pair": "Mn–Mn", "distance_Å": 21.14, "neighbours": 2, "spins": "parallel", "J_meV": -0.2}]}, "structure": {"cell": {"a": 10.568}, "sites": [["Cs", "8c", 0.25, 0.25, 0.25], ["Tl", "4a", 0, 0, 0], ["Mn", "4b", 0.5, 0.5, 0.5], ["Cl", "24e", 0.2665, 0, 0]], "relaxed_in": "r²SCAN+U+rVV10 (U = 1.7 eV on Mn)", "starting_structure": "a calculated one from the Alexandria database"}, "ground_state": {"method": "r²SCAN+U+rVV10", "program": "dft", "energy_above_hull_meV_per_atom": 33, "magnetic_order": "antiferromagnetic"}, "notes_on_the_results": {"notes": ["An oxide or a halide without a gap is often a false metal, whose couplings can be far from the real crystal's.", "In this calculation it is a metal.", "All of one atom's couplings add up to: Mn +43.7 meV. In such a sum each counts as positive where it favours this order. The model fades them out between 12 and 24 Å, and each sum is of the faded ones, though the chief couplings are given whole. Pairs that the crystal's symmetry relates have different couplings in this order, which no Heisenberg model on a rigid lattice would give. One cause may be that the order strains the cell, so that the pairs' lengths differ from those listed by up to 0.03 Å. The couplings are therefore averaged, and then add up to: Mn +9.28 meV. In the model, parallel spins lie 14 meV per spin below this order, with the structure held.", "Cooled in UppASD, the model ends in another collinear order, 14 meV per spin below this order. That gain is 75.4% of the cooled state's energy. In that state the Mn–Mn pairs at 7.47 Å that are opposed in this order have a mean cosine of +1.00, and the Mn–Mn pairs at 16.71 Å that are opposed in this order have a mean cosine of +1.00. That is for the averaged couplings. With those that were calculated, a small turn lowers this order's energy.", "In a classical Monte Carlo (UppASD) the cooled state orders at 136 K, against 146 K in mean field. Since that state isn't the collinear order that was calculated, neither of its temperatures is given as a value. Couplings from small turns may not hold so far from the calculated order, so they suggest only that turning some spins would lower it. The order's stiffness depends on distant couplings, which fade out of the model between 12 and 24 Å, so the Monte Carlo's figure is rough.", "The response is on a k-mesh of 245 points, with a smearing of 0.1 eV.", "A metal's distant couplings converge slowly. In our test on 142 metals of up to 16 atoms, by the force theorem, a k-mesh 1.5 times as fine, with the couplings faded out by 36 Å, changed the mean-field temperature by a median 1%. It changed those stiffnesses and magnon speeds that we would give as values by a median 3%, and one in ten by over 14%, and it reversed the order's stability against small turns in 9 of the metals.", "The remaining notes are on the crystal's structure and ground state.", "In its magnetic order, a distortion strains the crystal by up to 0.2%, which is averaged out in the structure that is given.", "The crystal comes out as a metal with its U, which suits insulators: a U favours moments, and an order of charges or orbitals that would open a gap can be missed."]}, "run_times": {"this_property": ["r²SCAN single point (20 atoms, 36 k-points, spin-polarised, light settings): 52 s on 4 vCPUs (Intel Xeon).", "r²SCAN single point with exchange couplings (20 atoms, 245 k-points, spin-polarised): 16 min on 8 vCPUs (Intel Xeon).", "UppASD, classical Heisenberg Monte Carlo temperature scan with the model's ground state (2 spins and 200 couplings per cell, supercells of some thousands of spins): 3.1 min on 2 vCPUs (AMD EPYC).", "Together these used 2.4 vCPU-hours."]}}